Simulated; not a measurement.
{"formula": "Ca2Pd2Si", "space_group": "Fdd2", "property": "optical response and colour of a metal", "method": {"name": "r²SCAN", "program": "dft", "known_error": "In our tests on 21 metals, its reflectance near 633 nm missed the measured one by 4 percentage points in the median, but by 19 to 28 in copper, TiN and AuAl₂, and in an earlier test by 38 in VN."}, "notes": ["The spectrum is that of independent particles, without local fields or spin–orbit coupling. The free electrons' damping isn't calculated, but taken as 0.1 eV. The transitions between bands are smeared by 0.1 eV, and their lifetimes, which would smooth peaks and dips, are left out.", "A reflectance is a flat surface's at normal incidence, and the colour is that of its mirror reflection in daylight. They and ε are means over polarisations. The film is free-standing and has that mean ε, and the sunlight is AM1.5G. The sphere is far smaller than the wavelength, and a value for a range is a mean over photon energy.", "The lowest plasmon is taken as the first energy at which ε₁ rises through zero with an ε₂ under 2, or under 5 if that zero is sharp. The strongest peak of energy loss can lie far higher. Over 8 eV ε₁ often grazes zero, so the plasmon can be many eV wide, and another zero could have counted. Its energy hasn't been tested against measurement."], "values": {"unscreened_plasma_energy_of_free_electrons_eV": 2.04, "least_unscreened_plasma_energy_over_polarisations_eV": 1.25, "polarisation_of_plasmon_and_onset": "along b", "lowest_plasmon_eV": 11.05, "interband_onset_eV": null, "reflectance_percent": {"450 nm": 47, "550 nm": 55, "633 nm": 58, "650 nm": 59}, "permittivity_at_633_nm": {"ε1": -4.8, "ε2": 14}, "interband_ε2": {"0.5 eV": 64, "0.75 eV": 50, "1 eV": 40, "1.25 eV": 26, "1.5 eV": 19, "2 eV": 13, "3 eV": 6.8, "5 eV": 5.7}, "plasmonic_quality_−ε1/ε2_at_633_nm": 0.35, "colour_CIELAB": {"L*": 79, "a*": 0, "b*": 8, "C*": 8}, "sunlight_absorbed_by_an_opaque_piece_percent": 43, "daylight_through_a_10_nm_film_percent": 36, "width_of_hyperbolic_range_eV": 0.0, "absorption_of_a_small_sphere_in_water_um2_per_um3": {"400 to 700 nm": 26, "700 to 1350 nm": 5.3}, "mean_interband_ε2_from_800_to_2500_nm": 38}, "structure": {"cell": {"a": 9.905, "b": 15.155, "c": 5.597}, "sites": [["Ca", "16b", 0.0839, 0.2033, 0], ["Pd", "16b", 0.0925, 0.1276, 0.4958], ["Si", "8a", 0, 0, 0.2769]], "relaxed_in": "r²SCAN", "starting_structure": "a calculated one, made by putting other elements into a structure from the Materials Project or the Crystallography Open Database and relaxing it with the learned potential PET-OMat"}, "ground_state": {"method": "r²SCAN", "program": "dft", "energy_above_hull_meV_per_atom": 0, "magnetic_order": "none"}, "notes_on_the_results": {"notes": ["The free electrons' plasma energy is 2.04 eV (2.1 along a, 2.6 along b and 1.2 along c). The plasmon is given for light polarised along b, where the crystal conducts best. That polarisation's ε₁ first rises through zero at 0.16 eV, but with an ε₂ of 191 that is too damped to count as a plasmon. The lowest zero that is sharp, or has little loss, is the plasmon at 11.05 eV.", "For light polarised along b, the ε₂ of the transitions between bands is already over 1 at 0.3 eV, the lowest energy that is looked at, so no onset is given. A clear window, in which it stays under 1 just above the plasmon, is looked for only where the plasmon lies under 5 eV.", "At 633 nm, by axis, ε is −2.9 + 14i along a, −13 + 11i along b and 1.3 + 17i along c. Depending on the polarisation, it reflects 52% along a, 73% along b and 50% along c, a contrast of 23 points.", "The absorption of a small sphere of it in water has no strong, clear peak between 0.5 and 5 eV, but rises to 71 μm² per μm³ by 5 eV. The sphere's plasmon needs ε₁ near −3.5 and a small ε₂.", "From 0.37 eV to 2.02 eV, ε₁ is negative for one polarisation and positive for another, and that is the widest of several such stretches. But to count as hyperbolic it has to be larger in size than ε₂ in both, and no such range is 0.05 eV wide. Within that stretch it comes nearest at 1.20 eV, where ε is −2.3 + 21i along a, −38 + 44i along b and 11 + 19i along c."]}, "run_times": {"this_property": ["r²SCAN single point with independent-particle optics (10 atoms, 324 k-points, 162 bands, k·p interpolation between the k-points): 4.4 min on 4 vCPUs (AMD EPYC)."]}}